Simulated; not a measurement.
{"formula": "Ge4Se3S", "space_group": "P-1", "property": "a dopant's or impurity's charge states, levels and formation energy", "of": {"defect": "Cu on Ge's site", "site": ["Ge", "2i", 0.2437, 0.8702, 0.3798]}, "series": ["Guests on Ge's site in Ge4Se3S (P-1)", "Cu on Ge's site in different crystals"], "results": {"r²SCAN+rVV10": {"method": {"name": "r²SCAN+rVV10 supercell at one k-point, searched from several starting structures in PBEsol, corrected for its size, and set against HSE06's band edges, with the energies of the states that are stable or nearly so from a larger supercell of 144 atoms at four k-points", "program": "VASP 6.6.1 for the supercells and the alignment of the band edges, and our DFT code for the host's permittivities, gap in HSE06 and competing phases, with our own scripts for the search, the relaxations and the size correction", "known_error": "As it's run here, against 45 measured levels of 3d metals on a site (19 in Si or Ge), this method was 0.21 eV off on average, or 17% of the gap (101% at worst), and mostly too high, where guessing mid-gap is 24% off. Any that it didn't find in the gap (8) count as at its edge. That missed our pass mark, since it often mistook the change from one guest to another. As it's run here, 30 levels of 3d metals were 0.19 eV from measured ones on average, or 22% of their mean depth, and mostly too high. Any that it didn't find in the gap (1) count as at its edge. The tests of the method as it's run here weren't blind: the calculation, and our rules for which values count, were refined after results on those cases had been seen, though nothing was fitted to them. With earlier builds and no larger supercell, a blind test passed our mark on 28 levels of Ti to Cu, nearly all in tetrahedral semiconductors, whose depths were 0.18 eV from measured ones on average (21% of the mean depth), though both in gaps of over 3.5 eV were 0.8 eV too high. Formation energies were checked only for 8 interstitial 3d metals in Si, and were 0.43 eV (16%) from measured ones on average, and mostly too low.", "formation_energies": "They are VASP's, all raised by 0.02 eV, which is our DFT code's difference from it on single points at a charge of −1, each with its own elements. That is because VASP's PAW files here are lighter."}, "values": {"host_band_gap_in_HSE06_eV": 1.46, "stable_charges": [0, -1, -3], "transition_levels": [{"charges": "0/-1", "above_valence_band_eV": 0.06, "below_conduction_band_eV": 1.4, "kind": "probably a shallow acceptor"}, {"charges": "-1/-3", "above_valence_band_eV": 1.41, "below_conduction_band_eV": 0.05}], "formation_energy_with_fermi_level_at_valence_band_top_eV": {"0": 1.18, "-1": 1.24, "-2": 3.3, "-3": 4.05}, "formation_energy_with_fermi_level_in_mid_gap_eV": 0.51, "growth_for_these_energies": {"favours_the_defect": "most", "chemical_potentials_from_elements_at_0_K_eV": {"Cu": -0.37, "Ge": 0.0}, "in_equilibrium_with": ["the phases into which the crystal would decompose, in its place", "elemental Ge", "solid GeS₂ from the Materials Project", "solid Cu₅Ge₂S₇ (structure by analogy)"]}, "unpaired_electrons": {"0": 1, "-1": 0, "-3": 0}}, "bader_charges": {"method": "Bader's partition of r²SCAN+rVV10's density in our DFT code, on VASP's structures and spins, in units of e. They are usually much smaller than formal charges.", "by_the_cell's_charge": {"0": {"guest": 0.48, "atom_that_it_replaces": 0.75, "nearest_neighbours": [{"element": "Se", "count": 2, "mean_charge": -0.67, "in_the_perfect_crystal": -0.68}, {"element": "S", "count": 1, "mean_charge": -0.86, "in_the_perfect_crystal": -0.86}]}, "−1": {"guest": 0.41, "atom_that_it_replaces": 0.75, "nearest_neighbours": [{"element": "Se", "count": 2, "mean_charge": -0.71, "in_the_perfect_crystal": -0.68}, {"element": "S", "count": 1, "mean_charge": -0.88, "in_the_perfect_crystal": -0.86}]}, "−3": {"guest": 0.23, "atom_that_it_replaces": 0.75, "nearest_neighbours": [{"element": "Ge", "count": 2, "mean_charge": 0.48, "in_the_perfect_crystal": 0.74}, {"element": "Se", "count": 2, "mean_charge": -0.73, "in_the_perfect_crystal": -0.68}, {"element": "S", "count": 1, "mean_charge": -0.9, "in_the_perfect_crystal": -0.86}]}}}, "second_code": {"method": "Our DFT code repeated the stable states in r²SCAN+rVV10 as single points on VASP's structures and spins, with its own PAW files and its own energies of the elements. It then searched each for a lower electronic state, with the spin free and the atoms held. The structures, the band edges, any change in a larger supercell and any hydrogen-like estimate are taken from the first calculation, so those aren't checked.", "levels_above_valence_band": {"(0/−1)": {"VASP_eV": 0.06, "dft_eV": 0.07, "difference_as_percent_of_the_gap": 0.7}, "(−1/−3)": {"VASP_eV": 1.41, "dft_eV": 1.43, "difference_as_percent_of_the_gap": 1.6}}, "formation_energy_from_the_elements_in_mid_gap": {"VASP_eV": 0.12, "dft_eV": 0.14, "difference_as_percent": 20.5}, "search_by_charge": {"0": "It found no state more than 0.05 eV lower.", "−1": "It found no state more than 0.05 eV lower.", "−3": "It found no state more than 0.05 eV lower."}}}, "HSE06": {"method": {"name": "HSE06 supercell at one k-point, with the atoms relaxed from where r²SCAN+rVV10 left them after a search in PBEsol, and corrected for its size, with r²SCAN+rVV10's changes of energy in a larger supercell of 144 atoms at four k-points", "program": "Our DFT code, after the semilocal runs in VASP 6.6.1, with our own scripts for the search, the relaxations and the size correction", "known_error": "As it's run here, against 45 measured levels of 3d metals on a site (19 in Si or Ge), this method was 0.18 eV off on average, or 16% of the gap (101% at worst), where guessing mid-gap is 24% off. Any that it didn't find in the gap (7) count as at its edge. That missed our pass mark, since it often mistook the change from one guest to another. As it's run here, 30 levels of 3d metals were 0.18 eV from measured ones on average, or 21% of their mean depth. Any that it didn't find in the gap (5) count as at its edge. The tests of the method as it's run here weren't blind: the calculation, and our rules for which values count, were refined after results on those cases had been seen, though nothing was fitted to them."}, "values": {"host_band_gap_eV": 1.46, "stable_charges": [0, -1], "further_charges_may_be_stable": true, "transition_levels": [{"charges": "0/-1", "above_valence_band_eV": 0.09, "below_conduction_band_eV": 1.37, "doubt": "Its hole may be widely spread, which in so small a cell makes it too deep"}]}}, "DD-RSH-CAM": {"method": {"name": "DD-RSH-CAM supercell at one k-point, with the atoms relaxed from where r²SCAN+rVV10 left them after a search in PBEsol, and corrected for its size, with r²SCAN+rVV10's changes of energy in a larger supercell of 144 atoms at four k-points", "program": "Our DFT code, after the semilocal runs in VASP 6.6.1, with our own scripts for the search, the relaxations and the size correction", "known_error": "As it's run here, against 42 measured levels of 3d metals on a site (19 in Si or Ge), this method was 0.23 eV off on average, or 19% of the gap (89% at worst), where guessing mid-gap is 24% off. Any that it didn't find in the gap (7) count as at its edge. That missed our pass mark, since it often mistook the change from one guest to another. It gave no value for 3 more. As it's run here, 27 levels of 3d metals were 0.44 eV from measured ones on average, or 51% of their mean depth. We count that as a miss. Any that it didn't find in the gap (7) count as at its edge. It gave no value for 3 more, which may be the harder ones. The tests of the method as it's run here weren't blind: the calculation, and our rules for which values count, were refined after results on those cases had been seen, though nothing was fitted to them."}, "values": {"host_band_gap_eV": 1.41, "stable_charges": [0, -1], "transition_levels": [{"charges": "0/-1", "rests_on": "a hydrogen-like model with r²SCAN's band mass", "above_valence_band_eV": 0.04, "below_conduction_band_eV": 1.37, "kind": "shallow acceptor"}]}}}, "agreement": "The functionals r²SCAN+rVV10, HSE06 and DD-RSH-CAM agree that this defect can turn negative (an acceptor level), but not on its charges: in r²SCAN+rVV10 it is stable at a charge of 0, −1 and −3; in HSE06 and DD-RSH-CAM at 0 and −1. A level counts here however deep it is, and needn't dope the crystal. Further charges may be stable in HSE06. The one level that can be compared is (0/−1): r²SCAN+rVV10, HSE06 and DD-RSH-CAM put it 4%, 6% and 3% of the way up their gaps, and differ by 3% of the gap. In DD-RSH-CAM it is taken as shallow, with a hydrogen-like model's depth. These results aren't independent: the hybrids start from r²SCAN+rVV10's structures and spins, or from each other's, and try no other charge, and r²SCAN+rVV10 takes HSE06's band edges.", "formation_energy_from_the_elements_in_mid_gap": {"about": "The guest comes from its element at 0 K, and any atom that it replaces returns to its own, so no compound limits their chemical potentials. The Fermi level is in the middle of HSE06's gap, and each method has its own lowest charge there. The elements have r²SCAN's structures and magnetic orders in each method, but for weak moments and moves worth under 0.05 eV, and any change that r²SCAN found in a larger supercell is added in each. Unless it's noted otherwise, the r²SCAN and rev-vdW-DF2 values are VASP's, shifted by our DFT code's difference from it on single points in r²SCAN. The HSE06 value comes from the same code and supercells as its levels, with no dispersion forces. The rev-vdW-DF2 value comes from single points in VASP on r²SCAN's structures and spins, at each charge within 0.5 eV of the lowest in r²SCAN. HSE06's and rev-vdW-DF2's formation energies haven't been checked against measurements.", "r²SCAN+rVV10": {"program": "VASP, shifted towards our DFT code", "charge": -1, "energy_eV": 0.14}, "HSE06": {"program": "our DFT code", "charge": -1, "energy_eV": -0.15, "by_charge_with_fermi_level_at_valence_band_top_eV": {"0": 0.49, "−1": 0.59}}, "rev-vdW-DF2": {"program": "VASP, shifted towards our DFT code", "charge": -1, "energy_eV": 0.45}, "agreement": {"on_the_sign": "they disagree", "spread_eV": 0.6, "spread_as_percent_of_the_mean_size": 243}}, "explaining_quantities": {"about": "These are for the first supercell, and the charges that came out stable, except those whose energy is only an estimate. Each functional relaxes from the last one's structure, and stops once it's predicted to gain under 8 meV more (16 in r²SCAN, after its first step), so distances may be a few hundredths of an Å off its own minimum, or still the last one's. One k-point can split bonds that should be equal, by as much as 6% for a soft centre in a narrow gap, and so a splitting of that size doesn't show a real distortion. A guest's move off its site may be false too. Orbitals are Kohn–Sham ones at the supercell's one k-point, which misses the band edges, and count from that functional's own valence-band top with no correction for the cell's charge, so they aren't transition levels. The nearest atoms needn't all be bonded.", "host_band_edges_on_r²SCAN+rVV10's_structure_with_the_mean_potentials_aligned": {"r²SCAN+rVV10": {"valence_band_top_eV": 0.0, "conduction_band_bottom_eV": 1.1}, "HSE06": {"valence_band_top_eV": -0.16, "conduction_band_bottom_eV": 1.3}}, "host_static_permittivity_in_r²SCAN_principal_values": [17.0, 17.6, 21.9], "r²SCAN+rVV10": {"moments_and_shares": "within VASP's atomic spheres", "nearest_atoms_of_the_replaced_atom_Å": {"S": [2.44], "Se": [2.56, 2.58]}, "by_charge": {"0": {"nearest_atoms_Å": {"S": [2.2], "Se": [2.34, 2.34]}, "guest_off_its_site_Å": 0.85, "largest_move_of_a_host_atom_Å": 0.16, "the_cell's_moment_μB": 1, "moment_on_the_guest_μB": 0.13, "highest_filled_orbital": {"eV": -0.07, "percent_on_the_guest": 8}, "lowest_empty_orbital": {"eV": 0.05, "percent_on_the_guest": 17}}, "-1": {"nearest_atoms_Å": {"S": [2.21], "Se": [2.32, 2.36]}, "guest_off_its_site_Å": 0.99, "largest_move_of_a_host_atom_Å": 0.17, "the_cell's_moment_μB": 0, "highest_filled_orbital": {"eV": -0.01, "percent_on_the_guest": 18}, "lowest_empty_orbital": {"eV": 1.29, "percent_on_the_guest": 1}}, "-3": {"nearest_atoms_Å": {"S": [2.38], "Ge": [2.45, 2.47], "Se": [2.54, 2.55]}, "guest_off_its_site_Å": 0.12, "largest_move_of_a_host_atom_Å": 1.29, "the_cell's_moment_μB": 0, "highest_filled_orbital": {"eV": 0.13, "percent_on_the_guest": 12}, "lowest_empty_orbital": {"eV": 1.29, "percent_on_the_guest": 2}}}}, "HSE06": {"moments_and_shares": "Hirshfeld's and Voronoi's, in our DFT code", "nearest_atoms_of_the_replaced_atom_Å": {"S": [2.43], "Se": [2.56, 2.56]}, "by_charge": {"+1": {"is_settled": false, "nearest_atoms_Å": {"S": [2.21], "Se": [2.34, 2.38]}, "guest_off_its_site_Å": 0.86, "largest_move_of_a_host_atom_Å": 0.21, "the_cell's_moment_μB": 0, "highest_filled_orbital": {"eV": -0.19, "percent_on_the_guest": 1}, "lowest_empty_orbital": {"eV": 0.17, "percent_on_the_guest": 5}}, "0": {"nearest_atoms_Å": {"S": [2.22], "Se": [2.35, 2.37]}, "guest_off_its_site_Å": 0.85, "largest_move_of_a_host_atom_Å": 0.19, "the_cell's_moment_μB": 1, "moment_on_the_guest_μB": 0.09, "highest_filled_orbital": {"eV": -0.09, "percent_on_the_guest": 3}, "lowest_empty_orbital": {"eV": 0.22, "percent_on_the_guest": 9}}, "-1": {"nearest_atoms_Å": {"S": [2.24], "Se": [2.36, 2.39]}, "guest_off_its_site_Å": 0.94, "largest_move_of_a_host_atom_Å": 0.2, "the_cell's_moment_μB": 0, "highest_filled_orbital": {"eV": -0.07, "percent_on_the_guest": 4}, "lowest_empty_orbital": {"eV": 1.67, "percent_on_the_guest": 1}}}}, "DD-RSH-CAM": {"moments_and_shares": "Hirshfeld's and Voronoi's, in our DFT code", "nearest_atoms_of_the_replaced_atom_Å": {"S": [2.44], "Se": [2.56, 2.57]}, "by_charge": {"-1": {"nearest_atoms_Å": {"S": [2.27], "Se": [2.39, 2.41]}, "guest_off_its_site_Å": 0.84, "largest_move_of_a_host_atom_Å": 0.22, "the_cell's_moment_μB": 0, "highest_filled_orbital": {"eV": -0.08, "percent_on_the_guest": 2}, "lowest_empty_orbital": {"eV": 1.61, "percent_on_the_guest": 0}}}}}, "structure": {"host": {"relaxed_in": "r²SCAN+rVV10", "relaxed_by": "our DFT code", "cell": {"a": 5.879, "b": 5.879, "c": 11.485, "alpha": 101.76, "beta": 102.22, "gamma": 100.71}, "sites": [["Ge", "2i", 0.1277, 0.246, 0.1248], ["Ge", "2i", 0.2418, 0.616, 0.6208], ["Ge", "2i", 0.2437, 0.8702, 0.3798], ["Ge", "2i", 0.3627, 0.2547, 0.8678], ["Se", "2i", 0.2075, 0.697, 0.1512], ["Se", "2i", 0.2975, 0.8064, 0.8498], ["Se", "2i", 0.3033, 0.2989, 0.3545], ["S", "2i", 0.1889, 0.2112, 0.6502]], "starting_structure": "an ordered model of a disordered alloy, made by putting other elements into a structure from the Materials Project or the Crystallography Open Database and relaxing it with the learned potential PET-OMat"}, "defect_in_r²SCAN+rVV10": {"supercell_vectors_Å": [[-11.759, 0.017, -0.021], [3.539, -2.952, -10.849], [-3.71, -11.548, 0.007]], "the_16_nearest_atoms_from_the_guest_by_charge_Å": {"0": [["S", -2.04, -0.77, 0.3], ["Se", 0.49, 2.26, 0.35], ["Se", 1.08, -0.77, -1.93], ["Ge", -2.39, -0.41, -2.06], ["Ge", 0.04, 2.56, -2.15], ["Ge", -1.86, -3.12, 0.61], ["S", -0.85, 0.82, 3.51], ["Se", -2.47, 2.15, -1.93], ["Se", 1.5, -3.54, 0.31], ["Ge", -2.91, 2.61, 0.56], ["Ge", 2.96, 2.65, 0.63], ["S", 3.96, -0.74, 0.28], ["Ge", 0.12, -2.48, 3.19], ["Ge", 1.11, -3.25, -2.19], ["Ge", 3.55, -0.4, -2.09], ["Ge", 2.61, 0.5, 3.19]], "-1": [["S", -2.01, -0.74, 0.52], ["Se", 1.12, -0.78, -1.88], ["Se", 0.5, 2.23, 0.57], ["Ge", -2.32, -0.43, -1.84], ["Ge", 0.09, 2.52, -1.92], ["Ge", -1.82, -3.1, 0.78], ["Se", -2.44, 2.14, -1.74], ["S", -0.83, 0.81, 3.68], ["Se", 1.54, -3.52, 0.44], ["Ge", -2.87, 2.6, 0.74], ["Ge", 1.13, -3.27, -2.09], ["Ge", 2.98, 2.62, 0.78], ["S", 3.97, -0.75, 0.42], ["Ge", 3.6, -0.4, -1.97], ["Ge", 0.12, -2.49, 3.35], ["Se", -1.38, -3.59, -1.74]], "-3": [["S", -2.32, -0.4, -0.33], ["Ge", 1.97, 0.33, 1.41], ["Ge", 0.08, -1.91, 1.56], ["Se", 0.06, 2.53, -0.28], ["Se", 0.63, -0.37, -2.45], ["S", -1.24, 1.16, 3.02], ["Se", 1.16, -3.27, -0.38], ["Ge", -2.29, -2.76, -0.07], ["S", 3.6, -0.45, -0.36], ["Ge", -2.73, -0.1, -2.66], ["Ge", 2.51, 3.0, 0.09], ["Ge", -0.3, 2.84, -2.75], ["Se", 2.36, -1.84, 2.66], ["Ge", 3.05, -0.03, -2.85], ["Ge", 0.64, -2.77, -3.08], ["Ge", -3.24, 2.95, -0.04]]}}}, "notes": {"on all the methods": ["Charges from +1 to −3 were calculated, in a supercell of 64 atoms whose images lie 11.8 Å apart. There, at one mean-value k-point, away from Γ, VASP relaxed 117 defect structures with PBEsol, and then, with r²SCAN+rVV10, the best at each charge that the defect held. A relaxation stops, often at its first step in the second functional, once it is predicted to gain under 4 meV more in the first or 8 meV in the second (16 after its first step), and that gain is counted. One that runs out of steps may have up to 50 meV left. The size correction (after Kumagai and Oba) uses a static permittivity of 17 to 22 by axis. Of the structures in PBEsol, 48 began from random distortions on the reported site, at charges of +1, 0, −1 and −3, and 13 of these came to no usable end. Where PBEsol left other forms near the best there, the lowest few were relaxed in r²SCAN+rVV10 too. Last, five in PBEsol began from the best structure of a nearby charge. That stage found no clearly lower state that is counted. Each of three sites of Ge had its own search through the charges. The numbers here are for the site Ge3, on which the defect costs least in r²SCAN+rVV10, to within 0.05 eV, at a charge of 0. Of the four sites that Ge has, only three were calculated.", "The levels on the other sites are only for information, and are from r²SCAN+rVV10's energies in the first supercell, counted from HSE06's valence-band top. On Ge2 it costs as much in mid-gap, and has (0/−1) at 0.11 eV; (−1/−3) at 1.37 eV. On Ge1 it costs 0.10 eV more in mid-gap, and has (0/−1) at 0.11 eV.", "Only the nearest neighbours are listed, so longer bonds may be left out.", "An element's sites are numbered in the order in which the structure lists them.", "Every value leaves out spin–orbit coupling, which in r²SCAN+rVV10 hardly changes the host's gap.", "The host was relaxed with its symmetry kept. On a coarser k-mesh that both codes took, VASP's gap with the supercell's PAW files differs from our DFT code's in HSE06 by −0.006 eV (−0.4%), and in DD-RSH-CAM by +0.026 eV (+1.8%).", "DD-RSH-CAM's share of exact exchange comes from the electronic permittivity in r²SCAN, and wasn't made self-consistent. Fitted to the screening in the random-phase approximation on r²SCAN's bands, its inverse range is 1.24 Å⁻¹.", "The search can still miss a lower structure. In 91 settled defects of a random sample, twelve further random starting structures at each charge that they held lowered the least energy at some Fermi level by over 0.1 eV in 11, in r²SCAN's first supercell. The median of those falls was 0.4 eV (17% of the gap), and the largest 1.9 eV. Counting unstable charges too, 27 of 424 states fell by over 0.1 eV. This record's values include no such further random structures.", "To scale any error here, 0.1 eV is 6.9% of this crystal's gap in HSE06. The tests and other runs of ours that the methods' notes cite mostly used earlier builds of the programs."], "on r²SCAN+rVV10": ["Aligned by the mean electrostatic potential, HSE06's valence-band top lies 0.16 eV below r²SCAN+rVV10's, and its conduction-band bottom 0.19 eV above r²SCAN+rVV10's, whose gap is 1.10 eV with the supercell's settings. Unless it is said below, a deep level stays put while those edges move, so its depth changes by that edge's shift.", "With r²SCAN+rVV10, VASP also relaxed the states that are stable or nearly so in a larger supercell, of 144 atoms whose images lie 15.6 Å apart, and corrected them likewise. That changed their energies by −0.03 eV at +1, −0.01 eV at 0, −0.05 eV at −1, −0.12 eV at −2 and +0.05 eV at −3. In that cell they and the perfect crystal were last relaxed with four k-points in place of one, which by itself changed their energies by up to 0.03 eV, except that a state with a trapped or a widely spread carrier kept one, and takes that change from a state without it. The results include those changes, while the structures are the first cell's. Any other charge takes the change of the nearest one that was repeated. Counting from the valence-band top, the first cell alone gave (0/−1) at 0.10 eV; (−1/−3) at 1.36 eV.", "The level (−1/−3) takes more than one electron at once (negative U), and there the charge −2 lies 0.66 eV higher. At a charge of 0 the hole has a wide orbital made of the band's own states, so that hole's energy is counted from the valence-band top, and moves with it from r²SCAN to HSE06.", "At a charge of −1, it has 1 S at 2.21 Å and 2 Se at 2.32 to 2.36 Å, where Ge had 1 S at 2.43 Å and 2 Se at 2.56 Å, and lies 1.0 Å off the site. At a charge of 0, with one unpaired electron, it has 1 S at 2.20 Å and 2 Se at 2.34 Å, where Ge had 1 S at 2.43 Å and 2 Se at 2.56 Å, and lies 0.8 Å off the site. At a charge of −3, it has 1 S at 2.38 Å, 2 Ge at 2.46 Å and 2 Se at 2.55 Å, where Ge had 1 S at 2.43 Å and 2 Se at 2.56 Å, and 2 Ge atoms have moved 1.1 to 1.3 Å towards the defect's site.", "These energies put the crystal 31 meV per atom above its competing phases of other formulas, so it is taken as level with them, which narrows the chemical potentials' range or fixes them.", "Where Cu has a partly filled d or f shell, its levels are less sure, since r²SCAN misplaces such a shell. That near the conduction-band bottom, and at so high a charge, (−1/−3) may not lie in the gap at all, given the error of the correction for the cell's size.", "With the Fermi level at the valence-band top, the formation energy is 1.25 eV at a charge of +1. By these runs that charge is never stable, and in a larger cell the defect may not keep it.", "With the Fermi level less than 0.22 eV below the conduction-band bottom its energy is below zero, so it would form until it had pushed the Fermi level back.", "The level (0/−1) is probably shallow, since nearly all of its depth is the correction for the cell's size. The level (−1/−3) lies inside r²SCAN's own conduction band, and would leave the gap if it moved with that edge to HSE06's.", "The chemical potentials rest on energies at 0 K in r²SCAN+rVV10, by our DFT code, of the elements, the host and any competing phases, each relaxed within its symmetry and searched for lower magnetic states in small cells. Those phases were picked from lists of known and predicted crystals by earlier calculations and learned potentials' estimates, so one may have been missed. Unmeasured cells that seem to be only the host with a little of the guest weren't counted.", "The potentials depend on a compound of which our lists have no measured structure. If it isn't really so stable, the defect would usually cost less."], "on HSE06": ["Our DFT code then relaxed the perfect cell and five of the defect's structures in HSE06, on the same lattice but without dispersion forces. The perfect cell's atoms moved by up to 0.02 Å, which gained 0.02 eV, and the defect's structures were given the same moves beforehand. The valence-band top and the gap of 1.47 eV are HSE06's by our DFT code for the crystal's own cell, whose atoms were relaxed likewise, but on a k-mesh and with its symmetry kept. That widened the gap by 0.01 eV.", "A carrier is widely spread in the hybrid. In so small a cell such a hole's exchange with itself and the size correction tend to make its level too deep, and it may really be shallow. The levels beside a charge of +1 aren't settled.", "A charge of +1 isn't counted, since its last carriers are probably the band's own, which only so small a cell holds near the defect.", "At each structure's end our DFT code searched for a lower electronic state, with the net spin free. The atoms were held in that search, so it can miss a state that is lower only once they have moved. For the states that count it found none more than 0.03 eV lower.", "With r²SCAN+rVV10, VASP also relaxed the states that are stable or nearly so in a larger supercell, of 144 atoms whose images lie 15.6 Å apart, and corrected them likewise. That changed their energies by −0.03 eV at +1, −0.01 eV at 0, −0.05 eV at −1, −0.12 eV at −2 and +0.05 eV at −3. In that cell they and the perfect crystal were last relaxed with four k-points in place of one, which by itself changed their energies by up to 0.03 eV, except that a state with a trapped or a widely spread carrier kept one, and takes that change from a state without it. HSE06 wasn't run in that cell, and its energies at those charges are given the same changes. Any other charge takes the change of the nearest one that was repeated.", "As the Fermi level rises through the gap, the defect's charge seems to go from +1 to 0, then −1. (+1/0) isn't settled, and came out 0.01 eV above the valence-band top and 1.46 eV below the conduction-band bottom. (0/−1) lies 0.09 eV above the valence-band top and 1.37 eV below the conduction-band bottom.", "Counting from the valence-band top, the study from r²SCAN+rVV10's energies, in HSE06's gap of 1.46 eV on r²SCAN's structure, has (0/−1) at 0.06 eV; (−1/−3) at 1.41 eV.", "At a charge of −1, it has 1 S at 2.24 Å and 2 Se at 2.36 to 2.39 Å, where Ge had 1 S at 2.43 Å and 2 Se at 2.56 Å, and lies 0.9 Å off the site. At a charge of 0, with one unpaired electron, it has 1 S at 2.22 Å and 2 Se at 2.35 to 2.37 Å, where Ge had 1 S at 2.43 Å and 2 Se at 2.56 Å, and lies 0.9 Å off the site. At a charge of +1, it has 1 S at 2.21 Å and 2 Se at 2.34 to 2.38 Å, where Ge had 1 S at 2.43 Å and 2 Se at 2.56 Å, and lies 0.9 Å off the site.", "At a charge of −3 it can rearrange, but the best such structure that was found misses being stable by 0.22 eV where it comes nearest: it has 1 S at 2.40 Å, 2 Ge at 2.51 Å and 2 Se at 2.55 to 2.58 Å, where Ge had 1 S at 2.43 Å and 2 Se at 2.56 Å, and 2 Ge atoms have moved 1.1 to 1.3 Å towards the defect's site.", "The defect's own relaxation in HSE06 gained 0.03 eV at +1, 0.02 eV at 0, 0.04 eV at −1, 0.06 eV at −2 and 0.03 eV at −3. At a charge of +1 and 0 a carrier has a wide orbital, which in so small a cell gains up to 0.09 eV too much by exchange with itself, so it may be bound that much less.", "Where Cu has a partly filled d or f shell, its levels are less sure, since its starting structures and spins come from semilocal functionals, and a hybrid too can misplace such a shell."], "on DD-RSH-CAM": ["Our DFT code then relaxed the perfect cell and five of the defect's structures in DD-RSH-CAM, on the same lattice but without dispersion forces. The perfect cell's atoms moved by up to 0.02 Å, which gained 0.01 eV, and the defect's structures were given the same moves beforehand. The valence-band top and the gap of 1.41 eV are DD-RSH-CAM's by our DFT code for the crystal's own cell, whose atoms were relaxed likewise, but on a k-mesh and with its symmetry kept. That hardly changed the gap. DD-RSH-CAM's share of exact exchange falls from 100% at short range to 8% at long range, which is the inverse of the crystal's electronic permittivity, and is half way between at 0.4 Å.", "At each structure's end our DFT code searched for a lower electronic state, with the net spin free. The atoms were held in that search, so it can miss a state that is lower only once they have moved. For the states that count it found none more than 0.03 eV lower.", "With r²SCAN+rVV10, VASP also relaxed the states that are stable or nearly so in a larger supercell, of 144 atoms whose images lie 15.6 Å apart, and corrected them likewise. That changed their energies by −0.03 eV at +1, −0.01 eV at 0, −0.05 eV at −1, −0.12 eV at −2 and +0.05 eV at −3. In that cell they and the perfect crystal were last relaxed with four k-points in place of one, which by itself changed their energies by up to 0.03 eV, except that a state with a trapped or a widely spread carrier kept one, and takes that change from a state without it. DD-RSH-CAM wasn't run in that cell, and its energies at those charges are given the same changes. Any other charge takes the change of the nearest one that was repeated.", "As the Fermi level rises through the gap, the defect's charge goes from 0 to −1. (0/−1) is shallow: no deeper state of its hole was found, and a hydrogen-like model with a calculated band mass of 1.1 free-electron masses binds it by roughly 0.042 eV. No positive state was found to be stable in the gap.", "Counting from the valence-band top, the study from r²SCAN+rVV10's energies, in HSE06's gap of 1.5 eV, has (0/−1) at 0.06 eV; (−1/−3) at 1.41 eV. That puts (0/−1) 1.40 eV and (−1/−3) 0.05 eV below HSE06's conduction-band bottom.", "At a charge of −1, it has 1 S at 2.27 Å and 2 Se at 2.40 Å, where Ge had 1 S at 2.43 Å and 2 Se at 2.56 Å, and lies 0.8 Å off the site.", "At a charge of −3 it can rearrange, but the best such structure that was found misses being stable by 0.34 eV where it comes nearest: it has 1 S at 2.43 Å, 2 Ge at 2.56 Å and 2 Se at 2.56 to 2.61 Å, where Ge had 1 S at 2.43 Å and 2 Se at 2.56 Å, and 2 Ge atoms have moved 1.0 to 1.2 Å towards the defect's site.", "In DD-RSH-CAM some of the charge is in a band at a charge of +1 and 0, so those are left out.", "The defect's own relaxation in DD-RSH-CAM gained 0.09 eV at −1, 0.27 eV at −2 and 0.08 eV at −3.", "Where Cu has a partly filled d or f shell, its levels are less sure, since its starting structures and spins come from semilocal functionals, and a hybrid too can misplace such a shell.", "These further numbers aren't settled. States at a charge of +1 and 0 aren't counted, since some of the charge is in a band. If they are counted, then by DD-RSH-CAM's own states, at +1, 0, −1, −2 and −3, (+1/0) lies 0.07 eV above the valence-band top, and (0/−1) lies 0.11 eV above the valence-band top. The energy of so spread a hole depends on the cell. At its one k-point, the perfect crystal's highest filled level lies 0.15 eV below the valence-band top, and the hole gains up to 0.13 eV by exchange with itself.", "A shallow level's depth isn't the hybrid's own, since the model takes the mass and permittivity that the study in r²SCAN used."]}, "run_times": ["HSE06 single point, with a search for lower states, in our DFT code (64 atoms): 499 s on 8 vCPUs (Intel Xeon).", "HSE06 relaxation, with a search for lower states, in our DFT code, 6 runs (64 atoms): 272 to 3,542 s each on 8 vCPUs (AMD EPYC, Intel Xeon).", "HSE06 band edges of the host in our DFT code, 2 runs (16 atoms): 40 to 44 s each on 16 vCPUs (Intel Xeon).", "HSE06 relaxation of the host's own cell in our DFT code (16 atoms): 236 s on 8 vCPUs (Intel Xeon).", "DD-RSH-CAM single point, with a search for lower states, in our DFT code (64 atoms): 1,225 s on 8 vCPUs (Intel Xeon).", "DD-RSH-CAM relaxation, with a search for lower states, in our DFT code, 7 runs (64 atoms): 381 to 7,709 s each on 8 vCPUs (AMD EPYC, Intel Xeon).", "DD-RSH-CAM band edges of the host in our DFT code, 2 runs (16 atoms): 51 to 60 s each on 16 vCPUs (Intel Xeon).", "DD-RSH-CAM relaxation of the host's own cell in our DFT code (16 atoms): 495 s on 8 vCPUs (Intel Xeon).", "HSE06 single point of a reference in our DFT code, 2 runs (1 to 2 atoms): 14 to 18 s each on 8 vCPUs (AMD EPYC).", "r²SCAN+rVV10 single point, with a search for lower states, in our DFT code, 4 runs (64 atoms): 71 to 227 s each on 8 vCPUs (AMD EPYC, Intel Xeon).", "r²SCAN+rVV10 single point of a reference in our DFT code, 2 runs (1 to 2 atoms): 3 s each on 8 vCPUs (AMD EPYC)."]}